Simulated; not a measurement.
{"property": "XPS core-level shifts at a defect", "host": "bulk 2H-MoS₂", "formula": "MoS2", "space_group": "P6_3/mmc", "defect": "Nb on a site of Mo next to an interstitial H", "symbol": "Nb_Mo–H_i(0)", "charge": 0, "series": ["Core-level shifts of Nb in bulk 2H-MoS₂", "Core-level shifts of the host's atoms around a guest on a site of Mo next to an interstitial H in bulk 2H-MoS₂"], "method": "Every value is calculated by DFT, and not measured, in the plane-wave PAW program VASP 6.6.1. The cell has 120 sites, on the measured lattice (Physical Review B 65, 0921051, 2002), with one mean-value k-point, a cutoff of 320 eV and the PAW files H, Mo_sv, Nb_sv and S_GW. The start is the lowest state of this charge in an earlier search of many sites, shapes and spins, in r²SCAN and HSE06. Its relaxation is in the meta-GGA r²SCAN, as a closed shell. That state's bonds, charges and core levels are used to choose at most three atoms, within 5.5 Å of the defect. On that structure, r²SCAN, the screened hybrid HSE06 and the GGA PBEsol give each one's binding energy as the difference of two total energies (ΔSCF), without and with a whole core hole. Its electron leaves the cell, the valence electrons relax, and the atoms and the other core electrons are held. The hole has no spin, and there is no spin–orbit coupling. Such an energy holds a constant of the PAW file, so only its shift is given, from a reference in the same supercell. Our own code aligns each cell with the perfect one by its far atoms' core levels, and takes out the potential of a charged defect's images, as Kumagai and Oba's point charges (Phys. Rev. B 89, 195205) in the crystal's calculated static permittivity. Bader charges are from critic2, with the smooth valence density summed in the whole density's basins, so they can differ from all-electron ones. The warm-ups start from neutral atoms' density, which in a charged cell draws a harmless warning from VASP's mixer (BRMIX).", "definitions": "A positive shift is to a higher binding energy. It's that between two peaks of one sample, with one Fermi level, in the limit of few defects. A defect that moves the Fermi level also moves all the peaks together, which isn't counted. A charged defect's own potential is counted, with no screening by free carriers or by a nearby defect of the other sign. The initial-state part is from the Kohn–Sham core level in the ground state, and the screening part is the rest, which is negative where the electrons screen the hole better than at the reference. The final state is the one that an SCF with a closed shell reached, and there are no satellites, widths or intensities. Few atoms lie beside a dilute defect, so a shift doesn't show that its peak could be seen. A small v is a vacancy.", "lab_check": "This method missed its lab check, whose mark was a mean miss of 25%. On 36 shifts of a host's atom with one or two known bonds changed, r²SCAN's mean miss was 0.63 eV, or 56% of the measured shifts' mean size (59% in HSE06 and 52% in PBEsol). Of the 34 that were measured at 0.3 eV or more, it gave 33 the right sign and 1 almost no shift, but it gave the smaller shift of Si–H in silicon the wrong sign. All are lines of O, C, Si, Ge or As, so no metal's line was checked, and none was measured at a lone defect in a bulk crystal. They are of the same bond at a surface, at an interface or in a film, where its strain, screening and charge differ. Our shift was too large in 13 of the 14 where our defect was charged (mostly O–H), and too small in 15 of the 22 where it was neutral. On 6 shifts between two forms of a guest, mostly in heavily doped or implanted samples, r²SCAN's mean miss was 2.55 eV (89%), with every sign right. Most of that miss is from two shifts in SiO₂ between forms of opposite charge, which it made about 2.5 times too large.", "known_error": "In our tests in r²SCAN, a cell about twice as large moved 35 shifts at 16 charged defects by a mean 0.02 eV (1.5% of their mean size) and at most 0.08, and 12 shifts at 6 neutral ones by a mean 0.04 eV (6%) and at most 0.15, at a deep defect in silicon. A cutoff of 600 eV with harder PAW files for the light elements moved 20 shifts by a mean 0.01 eV (0.7%). Like atoms' core levels in the perfect cells differ by up to 0.04 eV, and mostly by under 0.01, so a shift of under 0.1 eV means little. Searching 61 defects again, with three times the random moves, found a lower state at 7 of their 183 stable charges (4%).", "notes": ["H has no core level.", "In our tests on a few gas molecules, the frozen core of this PAW file for S made S 2p shifts about 6% larger than all-electron ΔSCF's in PySCF."], "lines": [{"line": "Nb 3d", "atom": "Nb2", "which": "the defect's own Nb", "neighbours_in_r²SCAN": "6 S at 2.42 to 2.46 Å", "Bader_charge_in_r²SCAN_e": 1.61, "against": "the line of Nb_Mo(-1) in the same crystal", "shift_eV": {"r²SCAN": 0.5, "HSE06": 0.5, "PBEsol": 0.49}, "agreement_between_methods": "The three methods agree on the sign. They span 0.01 eV, or 2% of their mean size.", "parts_in_r²SCAN_eV": {"initial_state": 0.51, "screening": -0.01}, "alignment_and_images_included_in_r²SCAN_eV": 0.27, "reference_sites_in_r²SCAN": [{"neighbours": "6 S at 2.44 Å", "Bader_charge_e": 1.62}]}, {"line": "S 2p", "atom": "S3", "which": "an S that is bonded to H, and is on or near a site of its own, 1.4 Å from the nearest part of the defect", "neighbours_in_r²SCAN": "1 H at 1.36 Å, 2 Mo at 2.38 Å and 1 Nb at 2.42 Å", "Bader_charge_in_r²SCAN_e": -0.54, "against": "the line of S in the perfect crystal", "shift_eV": {"r²SCAN": 1.54, "HSE06": 1.57, "PBEsol": 1.4}, "agreement_between_methods": "The three methods agree on the sign. They span 0.17 eV, or 11% of their mean size.", "parts_in_r²SCAN_eV": {"initial_state": 1.22, "screening": 0.32}, "alignment_and_images_included_in_r²SCAN_eV": 0.02, "reference_sites_in_r²SCAN": [{"neighbours": "3 Mo at 2.40 Å", "Bader_charge_e": -0.62}]}, {"line": "S 2p", "atom": "S4", "which": "of the S at and around the defect, the one with the largest negative initial-state shift, which is on or near a site of its own, 2.4 Å from the nearest part of the defect", "neighbours_in_r²SCAN": "2 Mo at 2.41 Å and 1 Nb at 2.43 Å", "Bader_charge_in_r²SCAN_e": -0.69, "against": "the line of S in the perfect crystal", "shift_eV": {"r²SCAN": -0.29, "HSE06": -0.31, "PBEsol": -0.28}, "agreement_between_methods": "The three methods agree on the sign. They span 0.03 eV, or 10% of their mean size.", "parts_in_r²SCAN_eV": {"initial_state": -0.33, "screening": 0.04}, "alignment_and_images_included_in_r²SCAN_eV": 0.02, "reference_sites_in_r²SCAN": [{"neighbours": "3 Mo at 2.40 Å", "Bader_charge_e": -0.62}]}], "structure_in_r²SCAN": {"shape": "One H lies between the sites, with 1 S at 1.36 Å. One Nb lies on a 6-fold site of Mo, with 6 S at 2.42 to 2.46 Å. Those two atoms are 3.53 Å apart.", "largest_force_eV_per_Å": 0.02, "triplet_above_the_closed_shell_at_this_structure_and_k_point_eV": 1.23, "nearest_and_most_shifted_atoms": {"columns": "atom, x, y and z (Å from the defect's middle), Bader charge (e), and initial-state shift (eV; Mo 3d, Nb 3d and S 2p) from its own site in the perfect crystal, or for one of the defect's own atoms from its reference", "rows": ["H1 -0.002 1.061 1.410 +0.16 –", "Nb2 0.003 -1.061 -1.409 +1.61 +0.51", "S3 0.003 0.865 0.062 -0.54 +1.22", "S4 -1.621 -1.950 -2.984 -0.69 -0.33", "S5 1.627 -1.948 -2.984 -0.69 -0.33", "S6 1.631 -1.952 0.169 -0.70 -0.30", "S7 -1.625 -1.953 0.169 -0.70 -0.30", "S8 0.003 0.862 -2.940 -0.70 -0.24", "S9 -1.575 1.749 3.220 -0.66 +0.12", "S10 1.601 1.750 3.219 -0.66 +0.11", "S11 0.013 -1.001 3.214 -0.65 +0.07", "Mo12 1.603 -3.767 -1.405 +1.23 -0.16", "Mo13 -1.597 -3.768 -1.405 +1.23 -0.16", "Mo14 -3.183 -1.005 -1.405 +1.22 -0.14", "Mo15 3.189 -1.003 -1.405 +1.22 -0.14", "S16 -1.593 3.601 0.154 -0.63 +0.03"]}, "references": {"Nb_Mo(-1)": "One Nb lies on a 6-fold site of Mo, with 6 S at 2.44 Å."}, "primitive_cell_Å": ["3.1690 0.0000 0.0000", "-1.5845 2.7444 0.0000", "0.0000 0.0000 12.3240"], "supercell_matrix": [[4, 0, 0], [0, -1, -1], [3, 5, 0]], "nearest_image_Å": 12.7}, "run_times": ["r²SCAN relaxation in VASP, with core levels and a triplet's single point, 2 runs (120 to 121 atoms): 335 to 711 s each on 16 vCPUs (AMD EPYC, Intel Xeon).", "r²SCAN relaxation of the perfect cell in VASP, with core levels (120 atoms): 196 s on 16 vCPUs (AMD EPYC).", "r²SCAN single point in VASP, and its Bader charges in critic2, 3 runs (120 to 121 atoms): 137 to 260 s each on 16 vCPUs (AMD EPYC, Intel Xeon).", "r²SCAN single points without a core hole and with each, in VASP, from a semilocal warm-up, 3 runs (120 to 121 atoms): 369 to 955 s each on 16 vCPUs (AMD EPYC, Intel Xeon).", "HSE06 single point without a core hole, in VASP, from a semilocal warm-up, 3 runs (120 to 121 atoms): 765 to 1,398 s each on 16 vCPUs (AMD EPYC).", "HSE06 single point with a core hole, in VASP, from a semilocal warm-up, 5 runs (120 to 121 atoms): 708 to 1,242 s each on 16 vCPUs (AMD EPYC, Intel Xeon).", "PBEsol single points without a core hole and with each, in VASP, from a semilocal warm-up, 3 runs (120 to 121 atoms): 154 to 436 s each on 16 vCPUs (AMD EPYC).", "PBEsol single point without a core hole, in VASP, from a semilocal warm-up (120 atoms): 152 s on 16 vCPUs (AMD EPYC)."]}